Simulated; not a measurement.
{"formula": "YMg", "space_group": "Pm-3m", "property": "the elastic constants, and the bulk, shear and Young's moduli", "method": {"name": "small strains, starting from the crystal as relaxed in SCAN", "program": "VASP 6.6.1", "run_in": "SCAN", "as_run": ["VASP strained the relaxed crystal, in SCAN."], "in_general": "The cell is strained slightly along each independent direction, its atoms are relaxed, and the elastic constants are read from the stresses, in the ground state's own method and magnetic order. The moduli are Hill's means for a dense polycrystal at 0 K. They say how a perfect crystal gives at first, and nothing of when it yields or breaks. Our DFT code, VASP or ABINIT gives the forces and stresses, and our own scripts fit the constants to them. Outside our DFT code they also relax the atoms, and they correct VASP's stress for its cutoff."}, "notes": ["VASP strained the relaxed crystal, in SCAN."], "caution": "Some of these results are doubtful; see the notes after them.", "structure": {"cell": {"a": 3.802}, "sites": [["Y", "1a", 0, 0, 0], ["Mg", "1b", 0.5, 0.5, 0.5]], "relaxed_in": "SCAN", "starting_structure": "a measured one from the Crystallography Open Database"}, "values": {"bulk_modulus_in_GPa": 45, "shear_modulus_in_GPa": 26, "Young's_modulus_in_GPa": 64}, "notes_on_the_results": {"notes": ["Elastic constants in GPa (atoms relaxed under strains of about 2%): C₁₁ = 59.8, C₁₂ = 37.6, C₄₄ = 44.2.", "A polycrystal, by Hill's mean: bulk modulus 45.0 GPa, shear modulus 25.6 GPa, Young's modulus 64.4 GPa, Poisson's ratio 0.26. The crystal is so anisotropic that the mean is only a rough guide, since Reuss's and Voigt's bounds put the shear modulus between 20.1 and 31.0 GPa."]}, "run_times": {"this_calculation": ["The learned potential PET-OMat, finite-difference Hessian to precondition DFT's relaxation, 2 runs (2 atoms): 1 s each on 4 vCPUs (Intel Xeon).", "VASP, SCAN relaxation in a fixed cell for the elastic constants, 2 runs (2 atoms, 22×22×22 k-mesh, 1 step): 3.8 to 4.0 min each on 16 vCPUs.", "Together these used 2.1 vCPU-hours."]}}